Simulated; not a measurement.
{"formula": "Ag2MgSiSe4", "space_group": "I-42m", "property": "refractive index and optical absorption", "method": {"name": "r²SCAN+rVV10 by independent particles, moved to HSE06's gap, without excitons, local fields, phonons or spin–orbit coupling", "program": "dft", "known_error": "In our tests on 54 crystals with direct gaps over 1.2 eV, it missed the refractive index measured below the gap by 3% on average, while Abbe numbers were about a quarter too high, and absorption near the edge was often only half the measured."}, "notes": ["The onsets share the error of HSE06's gap. In our tests on 80 compounds of Cu or Ag, HSE06 missed the measured gap by 0.35 eV on average, and was usually too narrow.", "The remaining notes are on the crystal's structure and ground state.", "r²SCAN+rVV10 puts Cu's and Ag's filled d levels too high, so such a compound's gap is typically 0.6 to 1.1 eV too narrow, and can close."], "caution": "Some of these results are doubtful; see the notes after them.", "structure": {"cell": {"a": 5.743, "c": 12.034}, "sites": [["Ag", "4d", 0, 0.5, 0.25], ["Mg", "2a", 0, 0, 0], ["Si", "2b", 0, 0, 0.5], ["Se", "8i", 0.2267, 0.2267, 0.3874]], "relaxed_in": "r²SCAN+rVV10", "starting_structure": "a calculated one, made by putting other elements into a structure from the Materials Project or the Crystallography Open Database and relaxing it with the learned potential PET-OMat"}, "values": {"refractive_index_at_long_wavelengths": 2.47, "electronic_permittivity": 6.1, "refractive_index_at_589_nm": 2.7, "refractive_index_at_589_nm_by_polarisation": {"across c": 2.66, "along c": 2.78}, "birefringence_at_long_wavelengths": 0.107, "birefringence_at_589_nm": 0.121, "abbe_number": null, "onset_of_direct_absorption_at_1_per_μm_eV": 1.9, "onset_above_band_gap_eV": 0.07, "onset_of_direct_absorption_at_10_per_μm_eV": 3.23, "direct_absorption_at_589_nm_per_μm": 2.2, "efficiency_of_an_ideal_solar_cell_0.5_μm_thick_by_direct_absorption_percent": 22.5}, "ground_state": {"method": "r²SCAN+rVV10", "program": "dft", "energy_above_hull_meV_per_atom": 55, "magnetic_order": "none"}, "notes_on_the_results": {"notes": ["Every transition is moved up by 0.59 eV, which makes the least direct gap 1.86 eV, as in HSE06. The band gap in HSE06 is 1.83 eV, and without phonons nothing is absorbed between the two.", "The transition across r²SCAN+rVV10's least direct gap, at Γ, is allowed: its Kane energy 2|p|²/m is 3.61 eV, as a mean over polarisations (5.4 across c and 0.00 along c). That is summed over the 2 transitions within about 0.03 eV of the lowest.", "Some polarisation reaches 1 per μm at 1.88 eV, and at 2.41 eV all of them do, a spread of 0.53 eV. By axis, it is first reached at 1.88 eV across c and 2.41 eV along c.", "Up to 9 eV, the mean ε₂, smoothed, has peaks of 7.5 at 4.7 eV, 9.2 at 5.4 eV and 8.0 at 7.7 eV.", "Light of 589 nm lies above the direct gap, so the index there is the real part of a complex one, which we haven't tested and which can change fast with the wavelength. The mean index rises by 0.0621 from 656 to 486 nm, for an Abbe number of 27.3, which doesn't count, since the crystal absorbs at or near those wavelengths.", "Sunlight (AM1.5G) offers 18.9 mA/cm² above the band gap of 1.83 eV, of which a film 500 nm thick on a mirror, with no reflection at its front, absorbs 16.0. With only the radiative loss of a perfect absorber with that gap, a film's efficiency would be 22.5%."]}, "run_times": {"this_property": ["HSE06 single point with band energies (8 atoms, 75 k-points, bands at 2 k-points): 31 s on 16 vCPUs (AMD EPYC).", "r²SCAN+rVV10 single point with independent-particle optics, 2 runs (8 atoms, 75 k-points): 17 s (1 k-point for the optics, 13 empty bands) and 86 s (37 empty bands) on 4 vCPUs (AMD EPYC).", "Together these used 15 vCPU-minutes."]}}